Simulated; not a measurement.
{"material": "amorphous HfSiO₄ on monolayer WSe₂", "family": "amorphous insulators on monolayer channels", "design": {"channel": "WSe2", "host": "Hf", "guest": "Si", "share": 0.5, "nitrogen": 0}, "what": "one periodic stack of amorphous HfSiO₄ and monolayer WSe₂, with two interfaces", "formula": "Hf21W12H8O88Se24Si21", "method": "A stack is periodic, with one perfect trigonal prismatic sheet of 12 formula units between the two faces of a film of the insulator. The film was melted and quenched alone by the learned potential PET-MAD, with every mass set to 25 u, and four hydrogens on each face, which extra anions balance (two H₂O in an oxide). Restraints kept it within 21 Å, the anions apart, and each hydrogen on an anion near its face. That potential, with D3's dispersion, laid the sheet on the film and set the stack's height. Then r²SCAN+rVV10 relaxed its atoms for up to about eight steps at Γ, and r²SCAN at one other k-point lined up the sheet and the film's middle by the potentials at their atoms. The insulator's edges are medians over 6 cells of the glass alone, which PET-MAD quenched and r²SCAN relaxed. They are from PBE0 with 1/ε∞ of exact exchange, in one snapshot of PET-MAD's zero-point and 300 K vibrations. The sheet is cut from the 2H crystal, as r²SCAN+rVV10 relaxes that. Its edges are the free sheet's in HSE06, each moved as spin–orbit coupling moves r²SCAN's. The code is our DFT code, but for the crystal, the spin–orbit shifts and the glass's ε∞, which are VASP's.", "check_against_measurements": {"summary": "This method failed its check, against 20 barriers for holes by photoemission on MoS₂ and WS₂ of one or more layers. A change of insulator was 1.31 eV off (root mean square), where 0.5 was allowed and predicting no change gives 1.28. The values were 1.0 eV off, and the worst, one each of TiO₂ and ZnO, 2.5 eV. Three changes of channel on silica were 0.95 eV off, against 0.57. Six conduction edges by internal photoemission were from 0.4 eV too low to 1.4 eV too high. These figures are from before hydrogen was tethered to the anions in the melt. The channel's gap, which the barrier for electrons subtracts, is unchecked, as are the density, the permittivity and the bonds.", "properties": {}}, "caveats": ["The barriers rest on the dipoles of the film's faces, which the potential and the assumed amount of hydrogen set, and the standard errors leave that out. The potential feels no long-range field, and nothing keeps a film unpolarised. So a stack's barriers are for the film's middle, between faces whose own can differ by 2 eV. An insulator that is grown on a sheet may meet it quite differently, and its screening of the sheet's gap isn't included.", "A stack has a gap if r²SCAN gives it over 0.3 eV at its one k-point. The others are averaged in, and the mean is unsound if they are the majority.", "By our own rule, a cell is partly crystallised if its cations' strongest Bragg peak is over half a perfect crystal's. Glassy ones have 0.15 to 0.4 of it, and some lie between.", "The hybrid's gaps of these glasses can miss those of real films by about 2 eV either way. Silica's is 9.9 eV against a measured 8.9 (Afanas'ev and Stesmans, 2000).", "The quick quench leaves defects in some films, such as molecules of water, or silicon with under four anions."], "against_photoemission": "This very pair wasn't compared. In the check's SiO₂ on multilayer WSe₂, the insulator's conduction edge over the channel's valence edge is 0.41 eV below one group's measured value. This design may miss by another amount.", "this_stack": {"electron_barrier_ev": 1.542, "hole_barrier_ev": 4.256, "r2scan_gap_at_one_k_point_ev": 2.284}, "mean_of_all_stacks": {"electron_barrier_ev": 1.395, "hole_barrier_ev": 4.403, "percent_with_a_gap": 100.0}, "partly_crystallised": false, "strongest_bragg_peak_of_the_cations": 0.173, "closest_pair_across_without_hydrogen": {"atoms": "Se–O", "angstrom": 3.04}, "hydrogens_on_no_anion": 0, "oxygens_with_two_or_more_hydrogens": 0, "silicons_with_under_four_anions": 0, "quench_ps": 13.8, "structure_from_learned_potential": {"lattice_angstrom": [[11.424, 0.0, 0.0], [-5.712, 9.894, 0.0], [0.0, 0.0, 26.292]], "sites_fractional": [["W", 0.1937, 0.694, 0.056], ["Se", 0.8596, 0.3605, 0.9933], ["Se", 0.8593, 0.3613, 0.1201], ["W", 0.3609, 0.0287, 0.0569], ["Se", 0.0258, 0.6937, 0.9937], ["Se", 0.0277, 0.6954, 0.1185], ["W", 0.1935, 0.1958, 0.0576], ["Se", 0.8602, 0.8615, 0.9931], ["Se", 0.8599, 0.8603, 0.1198], ["W", 0.3598, 0.5276, 0.0566], ["Se", 0.0267, 0.1941, 0.9938], ["Se", 0.0254, 0.1941, 0.1206], ["W", 0.5268, 0.8612, 0.0566], ["Se", 0.1926, 0.5263, 0.9932], ["Se", 0.1929, 0.528, 0.1196], ["W", 0.5261, 0.3611, 0.0565], ["Se", 0.1949, 0.0308, 0.9948], ["Se", 0.1935, 0.0278, 0.1199], ["W", 0.6928, 0.6947, 0.0563], ["Se", 0.3592, 0.3604, 0.9934], ["Se", 0.3609, 0.3623, 0.1204], ["W", 0.8594, 0.0274, 0.0569], ["Se", 0.5263, 0.6947, 0.9933], ["Se", 0.5266, 0.6946, 0.1198], ["W", 0.6931, 0.1941, 0.0567], ["Se", 0.3602, 0.8621, 0.9932], ["Se", 0.3595, 0.8603, 0.1194], ["W", 0.8589, 0.5269, 0.0565], ["Se", 0.5266, 0.1943, 0.9934], ["Se", 0.5269, 0.195, 0.1199], ["W", 0.0267, 0.8623, 0.0564], ["Se", 0.6927, 0.5274, 0.993], ["Se", 0.6928, 0.528, 0.1194], ["W", 0.0259, 0.3604, 0.0569], ["Se", 0.6934, 0.0277, 0.9933], ["Se", 0.6928, 0.0275, 0.1201], ["Hf", 0.9443, 0.0839, 0.567], ["O", 0.7136, 0.1812, 0.4984], ["O", 0.2662, 0.1694, 0.2676], ["Si", 0.123, 0.0245, 0.2844], ["O", 0.5049, 0.9259, 0.4974], ["O", 0.341, 0.1715, 0.635], ["O", 0.8062, 0.5668, 0.8054], ["O", 0.1013, 0.4188, 0.7241], ["Hf", 0.9017, 0.8905, 0.6892], ["Hf", 0.4948, 0.1279, 0.6426], ["O", 0.923, 0.3709, 0.647], ["O", 0.1931, 0.7232, 0.7477], ["Hf", 0.1669, 0.0037, 0.6], ["Si", 0.1089, 0.1141, 0.4324], ["O", 0.0074, 0.1317, 0.3958], ["O", 0.744, 0.3169, 0.8049], ["O", 0.8532, 0.8487, 0.4686], ["Si", 0.0044, 0.0874, 0.7886], ["Hf", 0.4694, 0.1582, 0.2777], ["O", 0.1228, 0.8226, 0.5578], ["Si", 0.2156, 0.7287, 0.4216], ["Hf", 0.3082, 0.3383, 0.6206], ["Si", 0.9266, 0.5344, 0.4422], ["O", 0.0993, 0.9622, 0.4339], ["O", 0.0195, 0.0468, 0.7321], ["O", 0.2887, 0.0635, 0.5359], ["O", 0.6164, 0.059, 0.6731], ["O", 0.8369, 0.3472, 0.2991], ["O", 0.535, 0.3766, 0.4746], ["O", 0.2983, 0.1188, 0.8714], ["O", 0.5725, 0.4049, 0.3642], ["O", 0.3649, 0.9592, 0.712], ["O", 0.1274, 0.162, 0.4911], ["O", 0.8596, 0.4, 0.5549], ["Si", 0.1609, 0.9808, 0.8538], ["O", 0.7147, 0.0005, 0.5656], ["O", 0.4959, 0.4447, 0.6522], ["O", 0.8172, 0.8973, 0.3692], ["O", 0.2099, 0.9022, 0.8166], ["O", 0.4258, 0.1186, 0.4509], ["O", 0.3103, 0.4989, 0.7712], ["O", 0.2744, 0.3202, 0.703], ["Si", 0.7346, 0.6104, 0.7618], ["Si", 0.7123, 0.5441, 0.3734], ["O", 0.2639, 0.5433, 0.8624], ["O", 0.1285, 0.1705, 0.6011], ["O", 0.8622, 0.5609, 0.627], ["Si", 0.8247, 0.4083, 0.6134], ["O", 0.8986, 0.5906, 0.2178], ["O", 0.847, 0.038, 0.8018], ["Si", 0.6227, 0.0464, 0.5319], ["Hf", 0.3362, 0.2144, 0.4889], ["O", 0.1751, 0.9787, 0.3318], ["Hf", 0.2812, 0.0016, 0.3941], ["O", 0.2152, 0.8303, 0.468], ["O", 0.0788, 0.9223, 0.2357], ["Si", 0.3359, 0.6607, 0.6089], ["O", 0.9199, 0.4827, 0.7363], ["O", 0.3927, 0.3555, 0.5482], ["Hf", 0.6519, 0.1697, 0.7526], ["O", 0.4775, 0.1061, 0.8082], ["O", 0.6569, 0.5417, 0.5579], ["O", 0.5724, 0.5538, 0.776], ["Si", 0.5337, 0.4772, 0.5197], ["O", 0.9238, 0.6357, 0.4836], ["O", 0.4426, 0.1439, 0.3539], ["O", 0.9528, 0.2384, 0.5304], ["O", 0.5022, 0.5378, 0.884], ["O", 0.0802, 0.8804, 0.9009], ["O", 0.5895, 0.3388, 0.249], ["O", 0.0677, 0.8777, 0.6626], ["O", 0.719, 0.9003, 0.7191], ["O", 0.2885, 0.8368, 0.3769], ["Hf", 0.3656, 0.9038, 0.7839], ["O", 0.5425, 0.2369, 0.7139], ["O", 0.0054, 0.5125, 0.8284], ["O", 0.1054, 0.2527, 0.7896], ["O", 0.0576, 0.0238, 0.8309], ["O", 0.6149, 0.1165, 0.2876], ["O", 0.6629, 0.3093, 0.6225], ["O", 0.4854, 0.7657, 0.6319], ["O", 0.7927, 0.5955, 0.3207], ["O", 0.8305, 0.1185, 0.3275], ["Si", 0.7465, 0.1967, 0.3243], ["O", 0.5196, 0.063, 0.57], ["O", 0.4935, 0.5848, 0.5001], ["Si", 0.8675, 0.3054, 0.5118], ["Hf", 0.0121, 0.8299, 0.4958], ["Si", 0.4289, 0.2058, 0.8348], ["O", 0.3701, 0.7411, 0.8116], ["Hf", 0.4863, 0.3764, 0.7261], ["Hf", 0.664, 0.9249, 0.6463], ["Si", 0.9427, 0.3695, 0.7073], ["O", 0.3396, 0.7209, 0.5508], ["O", 0.634, 0.7928, 0.8153], ["Hf", 0.2008, 0.8069, 0.6784], ["O", 0.5504, 0.3156, 0.8713], ["Hf", 0.4661, 0.6167, 0.8255], ["O", 0.6942, 0.5125, 0.7116], ["Si", 0.7514, 0.8105, 0.4214], ["O", 0.9869, 0.9362, 0.5562], ["O", 0.0603, 0.618, 0.4073], ["O", 0.6999, 0.2106, 0.3812], ["O", 0.6202, 0.8204, 0.4365], ["O", 0.9252, 0.4004, 0.4623], ["Hf", 0.1834, 0.5796, 0.794], ["Si", 0.1969, 0.3568, 0.7454], ["O", 0.2203, 0.67, 0.6416], ["Hf", 0.5799, 0.2685, 0.4096], ["Hf", 0.7776, 0.4654, 0.2689], ["Hf", 0.4621, 0.7307, 0.4805], ["Hf", 0.6944, 0.5701, 0.6319], ["O", 0.741, 0.7571, 0.6431], ["Hf", 0.3214, 0.896, 0.5398], ["O", 0.3004, 0.5052, 0.6085], ["O", 0.8397, 0.7622, 0.7472], ["Si", 0.7004, 0.9236, 0.7795], ["O", 0.3931, 0.2796, 0.7901], ["O", 0.3617, 0.0087, 0.2291], ["O", 0.3003, 0.6579, 0.439], ["O", 0.3117, 0.9374, 0.6186], ["O", 0.2669, 0.1985, 0.414], ["Si", 0.8692, 0.4687, 0.7961], ["Si", 0.9112, 0.0477, 0.3476], ["O", 0.0011, 0.0503, 0.299], ["O", 0.6987, 0.6545, 0.4051], ["O", 0.5935, 0.9817, 0.7787], ["O", 0.7851, 0.4769, 0.4097], ["O", 0.8391, 0.2246, 0.7298], ["O", 0.8742, 0.0213, 0.6382], ["H", 0.1603, 0.9251, 0.2229], ["H", 0.9474, 0.6872, 0.2233], ["H", 0.3948, 0.9501, 0.2183], ["H", 0.2611, 0.2162, 0.2378], ["H", 0.5366, 0.4753, 0.8846], ["H", 0.6377, 0.3339, 0.8583], ["H", 0.0835, 0.798, 0.9017], ["H", 0.2223, 0.4545, 0.8774]]}, "structure_after_r2scan": {"lattice_angstrom": [[11.424, 0.0, 0.0], [-5.712, 9.894, 0.0], [0.0, 0.0, 26.292]], "sites_fractional": [["W", 0.2271, 0.7062, 0.0574], ["Se", 0.8924, 0.3727, 0.9943], ["Se", 0.8921, 0.3733, 0.1217], ["W", 0.3933, 0.04, 0.0578], ["Se", 0.0593, 0.7055, 0.9948], ["Se", 0.0607, 0.7076, 0.1202], ["W", 0.2263, 0.2072, 0.0579], ["Se", 0.8915, 0.8732, 0.9942], ["Se", 0.8922, 0.8723, 0.1214], ["W", 0.3929, 0.5395, 0.0577], ["Se", 0.0589, 0.2061, 0.9945], ["Se", 0.0591, 0.2062, 0.1215], ["W", 0.5598, 0.8731, 0.0578], ["Se", 0.2258, 0.5386, 0.9943], ["Se", 0.2262, 0.5397, 0.1213], ["W", 0.5588, 0.3725, 0.0576], ["Se", 0.2272, 0.0413, 0.9947], ["Se", 0.2262, 0.0402, 0.1207], ["W", 0.7256, 0.7063, 0.0576], ["Se", 0.3923, 0.3727, 0.9941], ["Se", 0.3931, 0.3732, 0.1215], ["W", 0.8922, 0.0391, 0.058], ["Se", 0.5591, 0.7066, 0.9941], ["Se", 0.5594, 0.7063, 0.1213], ["W", 0.7262, 0.2064, 0.0579], ["Se", 0.3934, 0.8735, 0.994], ["Se", 0.3929, 0.8727, 0.1209], ["W", 0.8917, 0.5389, 0.0579], ["Se", 0.5596, 0.206, 0.9942], ["Se", 0.5593, 0.2063, 0.1214], ["W", 0.059, 0.8741, 0.0574], ["Se", 0.7255, 0.5394, 0.994], ["Se", 0.7249, 0.5391, 0.121], ["W", 0.0588, 0.3729, 0.0581], ["Se", 0.7263, 0.0398, 0.9943], ["Se", 0.7259, 0.0396, 0.1216], ["Hf", 0.9366, 0.0757, 0.5642], ["O", 0.7022, 0.1777, 0.4977], ["O", 0.2617, 0.1779, 0.2696], ["Si", 0.1173, 0.031, 0.2824], ["O", 0.4933, 0.921, 0.4966], ["O", 0.3308, 0.1656, 0.634], ["O", 0.7983, 0.5641, 0.8044], ["O", 0.09, 0.4123, 0.7244], ["Hf", 0.8917, 0.885, 0.688], ["Hf", 0.4854, 0.1227, 0.6424], ["O", 0.916, 0.3667, 0.6464], ["O", 0.1838, 0.7177, 0.7479], ["Hf", 0.157, 0.9964, 0.6006], ["Si", 0.0958, 0.1053, 0.433], ["O", 0.995, 0.1252, 0.3969], ["O", 0.7328, 0.3133, 0.8041], ["O", 0.8522, 0.8544, 0.4682], ["Si", 0.9958, 0.0826, 0.7861], ["Hf", 0.4678, 0.1673, 0.2754], ["O", 0.1133, 0.8149, 0.5595], ["Si", 0.2063, 0.7257, 0.4221], ["Hf", 0.297, 0.3311, 0.6202], ["Si", 0.9173, 0.5307, 0.4419], ["O", 0.0937, 0.9565, 0.4327], ["O", 0.0069, 0.0484, 0.7279], ["O", 0.2758, 0.0537, 0.5354], ["O", 0.6044, 0.0518, 0.672], ["O", 0.832, 0.3497, 0.3022], ["O", 0.5235, 0.3697, 0.4743], ["O", 0.2851, 0.114, 0.8697], ["O", 0.5644, 0.4071, 0.3642], ["O", 0.3551, 0.9546, 0.7125], ["O", 0.1111, 0.1465, 0.4926], ["O", 0.8514, 0.3938, 0.5544], ["Si", 0.1494, 0.9728, 0.8536], ["O", 0.703, 0.9952, 0.564], ["O", 0.4859, 0.4368, 0.6511], ["O", 0.8063, 0.8938, 0.3686], ["O", 0.2034, 0.8902, 0.8207], ["O", 0.4138, 0.114, 0.4492], ["O", 0.3006, 0.4938, 0.7712], ["O", 0.2651, 0.3171, 0.7023], ["Si", 0.7253, 0.6071, 0.7613], ["Si", 0.706, 0.5439, 0.3733], ["O", 0.2574, 0.5429, 0.8624], ["O", 0.1173, 0.1635, 0.6004], ["O", 0.8541, 0.5563, 0.626], ["Si", 0.8172, 0.4035, 0.6128], ["O", 0.9126, 0.59, 0.2196], ["O", 0.8393, 0.0341, 0.8007], ["Si", 0.6114, 0.0422, 0.5309], ["Hf", 0.3249, 0.2051, 0.4888], ["O", 0.1649, 0.9761, 0.3287], ["Hf", 0.2727, 0.0027, 0.39], ["O", 0.2012, 0.818, 0.4706], ["O", 0.075, 0.9367, 0.232], ["Si", 0.3287, 0.6548, 0.609], ["O", 0.9075, 0.477, 0.7351], ["O", 0.3805, 0.3473, 0.5477], ["Hf", 0.6402, 0.1658, 0.7527], ["O", 0.4667, 0.1024, 0.8074], ["O", 0.6444, 0.5345, 0.5575], ["O", 0.5629, 0.5494, 0.7751], ["Si", 0.5211, 0.4696, 0.5192], ["O", 0.9136, 0.6319, 0.4834], ["O", 0.4337, 0.1476, 0.3518], ["O", 0.9416, 0.23, 0.5282], ["O", 0.4991, 0.5387, 0.8832], ["O", 0.0603, 0.8823, 0.9008], ["O", 0.5938, 0.3474, 0.2487], ["O", 0.0598, 0.8734, 0.6636], ["O", 0.71, 0.8977, 0.7177], ["O", 0.2784, 0.8359, 0.378], ["Hf", 0.3576, 0.8989, 0.7845], ["O", 0.5327, 0.233, 0.7128], ["O", 0.9952, 0.5055, 0.8272], ["O", 0.0973, 0.2474, 0.7895], ["O", 0.0505, 0.0118, 0.8241], ["O", 0.6086, 0.1211, 0.2878], ["O", 0.6555, 0.3053, 0.6226], ["O", 0.4792, 0.7592, 0.6311], ["O", 0.7889, 0.5969, 0.3212], ["O", 0.8204, 0.1169, 0.3284], ["Si", 0.7387, 0.1976, 0.3252], ["O", 0.5088, 0.0592, 0.5692], ["O", 0.4802, 0.5769, 0.4997], ["Si", 0.8576, 0.2997, 0.5108], ["Hf", 0.0074, 0.8258, 0.496], ["Si", 0.4169, 0.2012, 0.8343], ["O", 0.3644, 0.7368, 0.81], ["Hf", 0.4772, 0.3727, 0.7254], ["Hf", 0.656, 0.9213, 0.645], ["Si", 0.9321, 0.364, 0.707], ["O", 0.3324, 0.7151, 0.5509], ["O", 0.6264, 0.7887, 0.8134], ["Hf", 0.1924, 0.8013, 0.6792], ["O", 0.5371, 0.3099, 0.8713], ["Hf", 0.4587, 0.6134, 0.8252], ["O", 0.6855, 0.5087, 0.711], ["Si", 0.746, 0.8099, 0.4217], ["O", 0.9769, 0.9255, 0.5571], ["O", 0.0514, 0.6148, 0.4071], ["O", 0.6884, 0.2073, 0.3821], ["O", 0.6138, 0.8165, 0.4385], ["O", 0.9166, 0.397, 0.4619], ["Hf", 0.1756, 0.575, 0.7951], ["Si", 0.1873, 0.3519, 0.7453], ["O", 0.2155, 0.6664, 0.6423], ["Hf", 0.5687, 0.2674, 0.4085], ["Hf", 0.7818, 0.4713, 0.2689], ["Hf", 0.4524, 0.7255, 0.4807], ["Hf", 0.6846, 0.5627, 0.6314], ["O", 0.7315, 0.7493, 0.6428], ["Hf", 0.3109, 0.8882, 0.5407], ["O", 0.2915, 0.499, 0.6081], ["O", 0.8294, 0.7595, 0.7466], ["Si", 0.6923, 0.9207, 0.7785], ["O", 0.3837, 0.276, 0.7891], ["O", 0.3571, 0.0166, 0.2287], ["O", 0.2937, 0.6563, 0.438], ["O", 0.303, 0.932, 0.619], ["O", 0.2538, 0.195, 0.4148], ["Si", 0.8594, 0.4645, 0.7954], ["Si", 0.901, 0.0452, 0.3476], ["O", 0.9939, 0.0524, 0.2995], ["O", 0.6962, 0.654, 0.4067], ["O", 0.5853, 0.9787, 0.7786], ["O", 0.7764, 0.4736, 0.4092], ["O", 0.8267, 0.219, 0.729], ["O", 0.8635, 0.0124, 0.6353], ["H", 0.1565, 0.9419, 0.2179], ["H", 0.9646, 0.6873, 0.2191], ["H", 0.3856, 0.9575, 0.2141], ["H", 0.2583, 0.2369, 0.2441], ["H", 0.5275, 0.4716, 0.8859], ["H", 0.6253, 0.3285, 0.8595], ["H", 0.0758, 0.812, 0.9134], ["H", 0.2161, 0.4626, 0.8831]]}, "definitions": "The barrier for holes is the channel's valence edge less the insulator's, and that for electrons is the insulator's conduction edge less the channel's. By our own rule, the glass's valence edge passes over one filled level for every 20 anions, which in oxides usually puts it 0.2 to 0.7 eV under the highest, and with nitrogen can put it further. Its conduction edge passes over up to as many empty levels that are spread over fewer than ten atoms.", "run_times": ["r²SCAN and HSE06 on the channel in our DFT code, 2 runs (3 to 12 atoms): 24 to 45 s each on 16 vCPUs (AMD EPYC, Intel Xeon).", "melt, quench and vibrations of the glass with PET-MAD, 6 runs (108 atoms): 848 to 2,033 s each on 4 vCPUs (AMD EPYC, Intel Xeon).", "r²SCAN relaxation of the glass in our DFT code, 6 runs (108 atoms): 125 to 521 s each on 16 vCPUs (AMD EPYC, Intel Xeon).", "levels of the glass in our DFT code, once with HSE06 and twice with dielectric-dependent PBE0, 6 runs (108 atoms): 339 to 556 s each on 16 vCPUs (AMD EPYC).", "melt and quench of the film with PET-MAD, 16 runs (138 atoms): 853 to 2,186 s each on 4 vCPUs (AMD EPYC, Intel Xeon).", "relaxation of the sheet on the film with PET-MAD and D3, 16 runs (174 atoms): 344 to 822 s each on 4 vCPUs (AMD EPYC).", "r²SCAN+rVV10 relaxation of the stack in our DFT code, 16 runs (174 atoms): 112 to 174 s each on 16 vCPUs (AMD EPYC)."]}